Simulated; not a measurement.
{"formula": "Cs2K2BeAs2", "space_group": "R-3m", "property": "effective masses", "method": {"name": "r²SCAN+rVV10 without spin–orbit coupling or phonons, as the bare bands' conductivity masses, averaged over each edge's carriers at 300 K", "program": "The DFT code and BoltzTraP2 26.3.1", "known_error": "In our tests against HSE06 with spin–orbit coupling, r²SCAN's mean masses were 8% off for the electrons of 12 semiconductors and 13% off for the holes of nine, which were mostly too light."}, "notes": ["A carrier's mass is the harmonic mean over directions.", "The distance to the next band is the least at one k-point, among the states within 0.1 eV of the edge.", "Coordinates of k are in the reciprocal axes of the conventional cell.", "The remaining notes are on the crystal's structure and ground state.", "The gap in r²SCAN+rVV10 is typically 20 to 30% too narrow, by our tests."], "values": {"electron_mass_mₑ": 0.36, "electron_masses_by_direction_mₑ": {"in the ab plane": 0.4, "along c": 0.3}, "electron_density_of_states_mass_mₑ": 0.35, "effective_density_of_conduction_states_at_300_K_per_cm3": 5.2e+18, "conduction_bottom_at": "Γ", "distance_to_the_next_conduction_band_eV": 1.19, "hole_mass_mₑ": 2.8, "hole_masses_by_direction_mₑ": {"in the ab plane": 2.1, "along c": 8.4}, "hole_density_of_states_mass_mₑ": 5.6, "effective_density_of_valence_states_at_300_K_per_cm3": 3.4e+20, "valence_top_at": "zone-boundary point k = (0, 0.5, 1)", "distance_to_the_next_valence_band_eV": 0.14}, "structure": {"cell": {"a": 6.014, "c": 25.371}, "sites": [["Cs", "6c", 0, 0, 0.3717], ["K", "6c", 0, 0, 0.2088], ["Be", "3a", 0, 0, 0], ["As", "6c", 0, 0, 0.0816]], "relaxed_in": "r²SCAN+rVV10", "starting_structure": "a calculated one from the Open Quantum Materials Database"}, "ground_state": {"method": "r²SCAN+rVV10", "program": "dft", "energy_above_hull_meV_per_atom": 23, "magnetic_order": "none"}, "run_times": {"this_property": ["r²SCAN+rVV10 single point with band energies, 2 runs (7 atoms, 49 k-points): 10 s (bands at 28 k-points) and 13 s (bands at 55 k-points) on 4 vCPUs (Intel Xeon).", "r²SCAN+rVV10 single point with band energies, 4 runs (7 atoms, 49 k-points): from 8 s (bands at 176 k-points) to 13 s (bands at 320 k-points) on 16 vCPUs (Intel Xeon), summing to 41 s.", "BoltzTraP2, band interpolation and Boltzmann transport (7 atoms, 3 bands, 378 irreducible k-points): 14 s on 4 vCPUs (AMD EPYC).", "Together these used 13 vCPU-minutes."]}}